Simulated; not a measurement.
{"formula": "ZrRuIn5", "space_group": "P4/mmm", "property": "optical response and colour of a metal", "method": {"name": "r²SCAN", "program": "dft", "known_error": "In our tests on 21 metals, its reflectance near 633 nm missed the measured one by 4 percentage points in the median, but by 19 to 28 in copper, TiN and AuAl₂, and in an earlier test by 38 in VN."}, "notes": ["The spectrum is that of independent particles, without local fields or spin–orbit coupling. The free electrons' damping isn't calculated, but taken as 0.1 eV. The transitions between bands are smeared by 0.1 eV, and their lifetimes, which would smooth peaks and dips, are left out.", "A reflectance is a flat surface's at normal incidence, and the colour is that of its mirror reflection in daylight. They and ε are means over polarisations. The film is free-standing and has that mean ε, and the sunlight is AM1.5G. The sphere is far smaller than the wavelength, and a value for a range is a mean over photon energy. The dip is the lowest clear local minimum from 390 to 750 nm, and its place is only rough.", "The lowest plasmon is taken as the first energy at which ε₁ rises through zero with an ε₂ under 2, or under 5 if that zero is sharp. The strongest peak of energy loss can lie far higher. Over 8 eV ε₁ often grazes zero, so the plasmon can be many eV wide, and another zero could have counted. Its energy hasn't been tested against measurement."], "structure": {"cell": {"a": 4.532, "c": 7.373}, "sites": [["Zr", "1a", 0, 0, 0], ["Ru", "1b", 0, 0, 0.5], ["In", "1c", 0.5, 0.5, 0], ["In", "4i", 0, 0.5, 0.2973]], "relaxed_in": "r²SCAN", "starting_structure": "a guess, made by putting other elements into a known structure and scaling its cell"}, "values": {"unscreened_plasma_energy_of_free_electrons_eV": 4.6, "least_unscreened_plasma_energy_over_polarisations_eV": 4.32, "polarisation_of_plasmon_and_onset": "none, as they are those of the mean ε", "lowest_plasmon_eV": 12.99, "interband_onset_eV": null, "reflectance_percent": {"450 nm": 50, "550 nm": 48, "633 nm": 46, "650 nm": 46}, "permittivity_at_633_nm": {"ε1": 5.3, "ε2": 17}, "dip_in_reflectance": {"wavelength_nm": 640, "reflectance_percent": 46}, "interband_ε2": {"0.5 eV": 43, "0.75 eV": 21, "1 eV": 17, "1.25 eV": 18, "1.5 eV": 20, "2 eV": 17, "3 eV": 18, "5 eV": 11}, "colour_CIELAB": {"L*": 75, "a*": 0, "b*": -2, "C*": 2}, "sunlight_absorbed_by_an_opaque_piece_percent": 46, "daylight_through_a_10_nm_film_percent": 26, "width_of_hyperbolic_range_eV": 0.0, "absorption_of_a_small_sphere_in_water_um2_per_um3": {"400 to 700 nm": 13, "700 to 1350 nm": 6.8}, "mean_interband_ε2_from_800_to_2500_nm": 22}, "ground_state": {"method": "r²SCAN", "program": "dft", "energy_above_hull_meV_per_atom": 48, "magnetic_order": "none"}, "notes_on_the_results": {"notes": ["The free electrons' plasma energy is 4.60 eV (4.7 across c and 4.3 along c). The mean ε₁ first rises through zero at 1.21 eV, but with an ε₂ of 19 that is too damped to count as a plasmon. The lowest zero that is sharp, or has little loss, is the plasmon at 12.99 eV.", "The mean ε₂ of the transitions between bands is already over 1 at 0.3 eV, the lowest energy that is looked at, so no onset is given. A clear window, in which it stays under 1 just above the plasmon, is looked for only where the plasmon lies under 5 eV.", "At 633 nm, by axis, ε is 5.2 + 13i across c and 5.5 + 24i along c. Depending on the polarisation, it reflects 42% across c and 54% along c, a contrast of 12 points.", "The absorption of a small sphere of it in water has no strong, clear peak between 0.5 and 5 eV, but rises to 49 μm² per μm³ by 5 eV. The sphere's plasmon needs ε₁ near −3.5 and a small ε₂.", "From 3.46 eV to 4.44 eV, ε₁ is negative for one polarisation and positive for another, and that is the widest of several such stretches. But to count as hyperbolic it has to be larger in size than ε₂ in both, and no such range is 0.05 eV wide. Within that stretch it comes nearest at 4.04 eV, where ε is −2.2 + 13i across c and 2.0 + 12i along c."]}, "run_times": {"this_property": ["r²SCAN single point with independent-particle optics (7 atoms, 384 k-points, 192-point k-mesh for the optics, 102 bands, k·p interpolation between the k-points): 58 s on 4 vCPUs (AMD EPYC)."]}}